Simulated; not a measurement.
{"film": "Rh", "face": "Rh(111)", "precursor": "Rh(EtCp)(cod)", "co_reactants": ["(CH3)2NNH2"], "abbreviations": {"EtCpH": "1-ethylcyclopentadiene, C7H10", "EtCp": "ethylcyclopentadienyl, C7H9", "cod": "1,5-cyclooctadiene, C8H12"}, "about": "A calculated cycle of thermal atomic layer deposition (ALD), in growth on one face of the film itself, so it says nothing of nucleation on another material. Its values are calculated, and use a measurement only where they say so. The precursor and the process may never have been tried, and volatility wasn't calculated. * marks an adsorbed species, (g) a gas and (s) a solid. Formulas show which atoms are joined, and no multiple bonds.", "caveat": "In rev-vdW-DF2's tests of this slab with Cl, CO and an adatom, a finer k-mesh than the energies' moved an energy of adsorption by up to 0.01 eV (0.6%), a wider cell (where the site was the same) by 0.04 eV (2.1%), and more held layers by 0.06 eV (3.0%), where the percentages are of those energies' mean size. The clean slab has no moment in rev-vdW-DF2, but r²SCAN+rVV10 has a magnetic state that is 3 meV an atom lower, which isn't used.", "series": ["Thermal ALD on Rh(111) with (CH3)2NNH2, in which the metal's precursor changes", "Thermal ALD on Rh(111) from Rh(EtCp)(cod), in which the co-reactant changes", "Thermal ALD from Rh(EtCp)(cod) and (CH3)2NNH2, in which the film or its face changes"], "conditions": "Rh(EtCp)(cod) at 10 Pa for 2 s, then (CH3)2NNH2 at 100 Pa for 10 s, each followed by 5 s in vacuum.", "method": {"slab": "The slab was cut from the crystal at rev-vdW-DF2's lattice (a = 3.811 Å), and is 6.6 Å thick, with its lowest 50% of atoms held.", "dft": "Plane-wave PAW DFT in our DFT code. Each adsorbed fragment and each step was calculated alone on a slab about 11 to 14 Å wide. Learned potentials proposed poses and paths, and rev-vdW-DF2 gave the structures and the adsorbates' harmonic vibrations. r²SCAN+rVV10, optB88-vdW and RPBE are single points on those. optB88-vdW is close kin to rev-vdW-DF2, so their agreement shows little. RPBE has no dispersion, and can leave a molecule unbound on those structures, which acts as a false barrier to its landing, so its kinetics means little for bulky precursors.", "network": "The steps were listed by rule: the loss of each ligand, the scissions of small fragments, chosen transfers of H and of ligands, and the ways to volatile products. A step outside that list may be faster. A metal complex or silane that any of our cycles doses is taken only in the pose in which it lands, even where a step makes it on the face. Some have a form that is lower by 0.2 to about 2 eV, so such a step can be far too slow. A larger ligand breaks down only by the one or two routes that a rough search with the learned potential PET-MAD found easiest, and takes H in one order. That choice matters: for one Ru precursor, adding other cycles' carbon fragments cut the growth 7 to 600 times, and the precursor's own deposition thousands of times.", "rates": "Harmonic transition-state theory, on the adsorbates' own modes less a saddle's lowest, with those under 50 cm⁻¹ raised to that, and ideal gases with their full entropy. There's no tunnelling, and equivalent paths count once. Diffusion and a molecule's landing in its adsorbed state are assumed to have no barrier. An atom joins or leaves a solid, with no barrier, as a bare adatom. On a flat face a lone one usually lies well above the solid, so the last ligand may leave more easily at a real step or island. A metal atom can also do so with one of the face's O, as at a kink, and in a further run with one halogen. Either can give etching, which may or may not be real. Where DFT's layers of a compound film's own elements, or of Al or Zn, gather into islands, atoms also pass straight between those and the solids, which can speed etching as well as growth, though a step's values are a lone adatom's. Other atoms first have to leave theirs.", "simulation": "Our own mean-field rate equations, with 15 sites a nm² and nothing fitted to measurements, ran from the clean face for up to 100 cycles. Residues can go on building up for thousands, so even a growth that isn't marked as still changing may later fall, or stop. By-products never return, one with a metal, Si or B but no C or H leaves no faster than its vapour pressure in that functional allows (where it isn't also a reactant, and the calculated solids and 100 Pa of O2 can make it up; RPBE's is often many powers of ten above the others', and can give false etching), and the face keeps its structure. In a cycle, residues stay on top and block the face, and a solid that their chemical potentials favour is only noted. The precursor was also run by itself, on the steps that all its cycles on this face share, and once more with its metal's carbides, nitrides, oxides and phosphides free to grow and one atomic layer of the film within reach. Any carbon of its own can also become graphite, with no barrier, in a third such run, and in no other. In those three its own O, and its N except on a nitride, are crowded as its other fragments are. No other solid has a surface of its own, so the model can miss the growth of an oxide that ends a real window. The cycles ended sooner only where they repeated exactly, or were very slow to integrate. Any others are marked as still changing if their deposit varied by over 5% plus 0.005 atoms a nm² in the last 30, unless they swing. A swing's mean can depend on the time steps. Bare foreign adatoms that are under 1e-20 a site name no solid, unless the face also holds islands of them, or bare carbon chains.", "crowding": "A fragment's binding weakens as in DFT's layers of it, or of one with the same two or more atoms other than H, and steeply beyond the densest, which a small cell can make too sharp for a large ligand. Any other, and NH3, is raised by the layer's spreading pressure times its van der Waals footprint, and if it's volatile by at most its binding. Any attraction in DFT's layers is left out, unless single atoms gather into islands. A gas with a calculated vapour pressure counts as volatile above 1e-4 Pa, a sharp switch that can itself start or stop the growth. Only this cycle's own layers lend their curves, so another cycle on this face may crowd the same fragment differently. A molecule that may lie on top of the layer takes almost no room, so one that evaporates slowly can pile up past a layer. A metal complex's saddle is raised as its reactants are, and any other by the mean of its two sides. There are no hydrogen bonds between unlike species, so NH3 and H2O are hindered too much. In 5678 of our rev-vdW-DF2 calculations of a fragment or a saddle in a layer of another, made after this rule was chosen, the mean rise was 0.52 eV, and 0.80 eV by this rule, whose mean error was 0.50 eV (77% of the rises' mean size). 40% of those layers were of O, CO, Cl or F, and 75% on pure metals. A full layer can jam, since a step's products need their whole size in it, which can give a false lack of growth. Growth can be very sensitive to those sizes: making one residue 7% smaller cut one cycle's a hundredfold, and giving fragments that differ only in H their own sizes, in place of one, moved some onsets by over 200 K, in several functionals alike. The model also assumes that H crowds only H, that bare metal atoms crowd only each other, that a co-reactant's own O, N, halogen, Si, B, Al or Zn species crowd only each other (but for O beside a halide or oxide precursor), and that all the rest crowd each other. In DFT's layers those groups do crowd each other. The assumption stands in for a real layer's defects and for reactions on top of it, so the groups' amounts can add up to more than a real face holds. One further run has a single group. Where a layer was calculated in two cells, and its lone fragment binds more strongly in the wider one than in the narrower, that gain is left out, as is any smaller repulsion."}, "checks_against_measurements": ["This model missed our pass mark against published processes (70% of each outcome right, and temperatures within 50 K, better than guessing their median and 75% in order). So did an earlier version, whose cases guided its changes. It ran at its own doses, on flat faces, and is fitted to no case, but wasn't built blind to any. Growth counted, self-limited or not, at any temperature that the paper tried, unless one foreign solid stayed favoured. The figures are rev-vdW-DF2's. Its new cases are too few for a pass. Of 6 processes that grew the metal, it grew it in 3, but all of those are just old cases with one more dose. In 6 that grew an oxide or a nitride, it grew no metal, but nothing else either. For 7 precursors, its temperatures of decomposition were a mean 219 K from the published ones (42% of the absolute temperature; +162 K with its sign), or 120 K (23%; +40 K) if their carbon can become graphite, against 85 K for guessing their median. Many of the published ones are only upper bounds, and one is disputed. On the old cases, which are no test of the changes, it grew the metal in 19 of the 24 that did (RPBE in 4, and rev-vdW-DF2 in 2 if every adsorbate crowds every other), and wrongly in 3 of the 11 that didn't. It was off by 78 K (16%; +58 K) in 18 lowest reported temperatures of growth, against 47 K for guessing, and by 267 K (50%; +255 K) in 8 of decomposition, or 126 K (24%; +37 K) with graphite, against 86 K. Temperatures outside 50 to 650 °C count as those ends, and without graphite 9 of the 15 precursors didn't decompose below 650 °C. Most of the processes that grew the metal burn the ligands of Ru, Rh or Ir, and none confirms the model's growth from a chloride, or of a silicide or an aluminide.", "Against the tabulated enthalpies of 26 whole reactions of 12 precursors (halides, carbonyls and RuO₄), for each molecule of precursor, the mean absolute error was 1.57 eV (47% of the mean size) in rev-vdW-DF2, 1.59 (47%) in r²SCAN+rVV10, 1.94 (57%) in optB88-vdW and 1.76 (52%) in RPBE. Every one was too far uphill in every method, so the methods' spread doesn't show this error. VASP repeated three of them in all but RPBE, and was a further 0.05 to 0.36 eV uphill (2% to 13% of the error). In rev-vdW-DF2, 93 differences between them of over 0.3 eV (5.1 on average) were 15% off, and 95% had the right sign. So rev-vdW-DF2 missed our pass mark (0.5 eV and 15%). For 3 that burn two precursors' ligands, the mean absolute error was 5.53 eV (8.9% of the mean size) in rev-vdW-DF2, 4.46 (7.1%) in r²SCAN+rVV10, 5.67 (9.1%) in optB88-vdW and 4.88 (7.8%) in RPBE. So rev-vdW-DF2 missed our pass mark (the same).", "Against 15 barriers of small molecules on Ru, Rh, Ir and NiAl, derived from measurements (three are those of functionals that match molecular beams, one of them RPBE), the mean absolute error was 0.41 eV (46% of the mean size) in rev-vdW-DF2, 0.50 (55%) in r²SCAN+rVV10, 0.35 (39%) in optB88-vdW and 0.16 (18%) in RPBE. On average rev-vdW-DF2 put the 7 from the gas 0.56 eV (77%) too low, the 5 splittings on the surface 0.29 eV (31%) too low and the 3 recombinations 0.28 eV (22%) too high. In rev-vdW-DF2, 29 differences between them of over 0.2 eV (0.87 on average) were 58% off, and 86% had the right sign. So rev-vdW-DF2 missed our pass mark (0.2 eV and 25%, with differences under 50% off and 85% right in sign). RPBE met it. Trends between faces are barely tested. No measured case had a halogen, a precursor or a large ligand, or was on Mo or a silicide.", "Against 9 binding energies of H, O and small molecules on Ru, Rh and Ir, derived from measurements, the mean absolute error was 0.33 eV (29% of the mean size) in rev-vdW-DF2, 0.49 (43%) in r²SCAN+rVV10, 0.33 (29%) in optB88-vdW and 0.29 (25%) in RPBE. In rev-vdW-DF2, all of them were too strong. RPBE's error is mostly that of NH₃ and two alkanes, which it binds too weakly or not at all. In rev-vdW-DF2, 7 differences between them of over 0.2 eV (0.61 on average) were 25% off, and 100% had the right sign. So rev-vdW-DF2 missed our pass mark (0.2 eV and 25%, with differences under 50% off and 85% right in sign). Trends between faces are barely tested. No measured case had a halogen, a precursor or a large ligand, or was on Mo or a compound."], "this_network": {"fragments": 109, "steps": {"with a saddle": 154, "with an estimated top": 2}, "layers": 13}, "how_steps_are_given": "Each functional's list is the reaction energy and the barrier (electronic, in eV), and log10 of the rate constant per second at 200, 300 and 400 °C. All are for the bare face, and count from reactants that lie apart, so crowding changes them. A rate is the constant times each reactant's coverage, and a landing's is for one site at its dose's pressure. The bonds and the prefactor are rev-vdW-DF2's, and the prefactor goes with the electronic barrier at 300 °C. The lists of fastest steps rank only scissions, chosen transfers and desorption, and not additions or most other reverse steps, which may be faster.", "cycle": {"simulation": "rev-vdW-DF2's at 425 °C", "outcome": "self-limited growth, with solid C favoured", "its last cycle's balance for each Rh atom, to two figures, without traces but with side reactions, which an endless supply of gas can make huge": "Rh(EtCp)(cod)(g) + 14000 (CH3)2NNH2(g) → Rh(s) + 3800 CH3NCH2(g) + 20000 HCN(g) + 36000 H2(g) + 1900 N2(g) + 2.1 NH3(g)", "route": "One closed route along that cycle's net flows, for one unit of Rh. Others run beside it, so its net reaction needn't be the balance.", "net": {"reaction": "Rh(EtCp)(cod)(g) + 15 (CH3)2NNH2(g) → Rh(s) + 15 CH3NCH2(g) + 15 HCN(g) + 51/2 H2(g)", "electronic energy, and free energy at 200, 300 and 400 °C with each gas at 1 bar, in eV": {"rev-vdW-DF2": [28.88, -6.22, -11.99, -17.84], "r²SCAN+rVV10": [33.02, -2.09, -7.86, -13.7], "optB88-vdW": [26.54, -8.57, -14.33, -20.18], "RPBE": [21.75, -13.35, -19.12, -24.97]}, "agreement": "The functionals agree on the sign at 300 °C, where they differ by up to 11.26 eV, or 85% of its mean size.", "by_other_methods": {"about": "Enthalpy at 298 K, partly from measurement. The gases and the solid's free atoms are in each method, in Gaussians, with rev-vdW-DF2's vibrations. The atoms condense by their elements' measured enthalpies of sublimation (CRC Handbook, 2000), and a compound forms from its elements in rev-vdW-DF2. It has no spin–orbit coupling, whose lowering of a heavy atom would put deposition further downhill. No rate or simulation uses it. Against the tabulated enthalpies of 12 reductions of gaseous halides and oxides by H₂, the mean absolute error was 0.46 eV (20% of the mean size) in ωB97M-V, 0.55 (23%) in ωB97M(2) and 0.35 (15%) in CCSD(T). So ωB97M-V missed our pass mark (0.5 eV and 15%). On the 26 reactions by which the slabs' methods were checked, the mean absolute error was 0.72 eV (21% of the mean size) in ωB97M-V, 0.85 (25%) in ωB97M(2) and 0.32 (9.4%) in CCSD(T). On the 3 that burn ligands, the mean absolute error was 1.68 eV (2.7% of the mean size) in ωB97M-V, 1.68 (2.7%) in ωB97M(2) and 0.32 (2.1%) in CCSD(T) (on the 1 that gave a value). No scored case had Rh or Ir.", "enthalpy_at_25_°C_eV": {"CCSD(T)": 18.56, "ωB97M-V": 21.29, "ωB97M(2)": 20.56}}}, "doses": [{"dose": "Rh(EtCp)(cod)", "sum": "Rh(EtCp)(cod)(g) → Rh(s) + CCHCHC(C)CHC* + 2 CCHCHC* + 7 H2(g)", "steps": [{"step": "Rh(EtCp)(cod)(g) → Rh(EtCp)(cod)*", "rev-vdW-DF2": [-1.56, 0.0, 3.7, 3.6, 3.6], "r²SCAN+rVV10": [-1.96, 0.0, 3.7, 3.6, 3.6], "optB88-vdW": [-1.63, 0.0, 3.7, 3.6, 3.6], "RPBE": [0.37, 0.37, -5.2, -4.4, -3.8]}, {"step": "Rh(EtCp)(cod)* → Rh(cyclo[C(CHCH3)CHCHCHCH])(cod)* + H*", "rev-vdW-DF2": [-1.87, 0.33, 10.4, 10.8, 11.1], "r²SCAN+rVV10": [-2.1, 0.25, 11.3, 11.5, 11.7], "optB88-vdW": [-1.77, 0.48, 8.8, 9.5, 10.0], "RPBE": [-0.56, 0.69, 6.6, 7.6, 8.4], "bonds_at_the_saddle": "C–H 1.43 Å", "log10_prefactor": 13.7}, {"step": "Rh(cyclo[C(CHCH3)CHCHCHCH])(cod)* → Rh(cod)* + cyclo[C(CHCH3)CHCHCHCH]*", "rev-vdW-DF2": [-0.7, 0.05, 12.8, 12.9, 12.9], "r²SCAN+rVV10": [-0.78, 0.04, 12.9, 13.0, 13.0], "optB88-vdW": [-0.7, 0.05, 12.8, 12.9, 13.0], "RPBE": [-1.11, 0.03, 13.0, 13.1, 13.1], "bonds_at_the_saddle": "Rh–C 2.34 Å", "log10_prefactor": 13.3}, {"step": "Rh(cod)* → Rh(cyclo[CH2CH2CHCHCH2CHCHCH])* + H*", "rev-vdW-DF2": [0.12, 0.98, 3.3, 4.9, 6.0], "r²SCAN+rVV10": [0.09, 0.9, 4.1, 5.5, 6.6], "optB88-vdW": [0.18, 1.06, 2.4, 4.2, 5.4], "RPBE": [0.2, 1.36, -0.8, 1.5, 3.2], "bonds_at_the_saddle": "C–H 1.18 Å", "log10_prefactor": 13.5}, {"step": "Rh(cyclo[CH2CH2CHCHCH2CHCHCH])* → Rh* + cyclo[CH2CH2CHCHCH2CHCHCH]*", "note": "Its top is the highest of several saddles.", "rev-vdW-DF2": [0.19, 1.14, 1.4, 3.3, 4.5], "r²SCAN+rVV10": [-0.02, 1.01, 2.8, 4.4, 5.5], "optB88-vdW": [0.3, 1.21, 0.6, 2.6, 4.0], "RPBE": [1.02, 1.96, -7.3, -4.0, -1.6], "bonds_at_the_saddle": "Rh–C 2.02 Å", "log10_prefactor": 13.3}, {"step": "cyclo[CH2CH2CHCHCH2CHCHCH]* → cyclo[CH2CHCHCHCH2CHCHCH]* + H*", "rev-vdW-DF2": [-0.43, 0.4, 9.9, 10.5, 10.9], "r²SCAN+rVV10": [-0.5, 0.38, 10.1, 10.6, 11.0], "optB88-vdW": [-0.34, 0.5, 8.9, 9.6, 10.2], "RPBE": [-0.25, 0.55, 8.4, 9.2, 9.8], "bonds_at_the_saddle": "C–H 1.48 Å", "log10_prefactor": 14.0}, {"step": "cyclo[CH2CHCHCHCH2CHCHCH]* → cyclo[CCHCH2CHCHCHCH2CH]* + H*", "rev-vdW-DF2": [0.06, 0.55, 8.6, 9.4, 10.0], "r²SCAN+rVV10": [0.03, 0.55, 8.5, 9.3, 9.9], "optB88-vdW": [0.13, 0.62, 7.8, 8.7, 9.4], "RPBE": [0.11, 0.61, 7.9, 8.8, 9.5], "bonds_at_the_saddle": "C–H 1.62 Å", "log10_prefactor": 14.2}, {"step": "cyclo[CCHCH2CHCHCHCH2CH]* → cyclo[CCCH2CHCHCHCH2CH]* + H*", "rev-vdW-DF2": [-0.12, 0.45, 9.4, 10.1, 10.5], "r²SCAN+rVV10": [-0.14, 0.46, 9.3, 10.0, 10.4], "optB88-vdW": [-0.06, 0.51, 8.8, 9.5, 10.1], "RPBE": [-0.08, 0.5, 8.9, 9.6, 10.1], "bonds_at_the_saddle": "C–H 1.57 Å", "log10_prefactor": 14.0}, {"step": "cyclo[CCCH2CHCHCHCH2CH]* → cyclo[CCCH2CHCHCCH2CH]* + H*", "rev-vdW-DF2": [-0.08, 0.58, 8.2, 9.0, 9.6], "r²SCAN+rVV10": [-0.11, 0.59, 8.0, 8.9, 9.5], "optB88-vdW": [0.08, 0.73, 6.6, 7.7, 8.5], "RPBE": [0.13, 0.79, 6.0, 7.2, 8.1], "bonds_at_the_saddle": "C–H 1.52 Å", "log10_prefactor": 14.1}, {"step": "cyclo[CCCH2CHCHCCH2CH]* → cyclo[CCCH2CHCHCCHCH]* + H*", "rev-vdW-DF2": [-0.29, 0.53, 9.0, 9.7, 10.3], "r²SCAN+rVV10": [-0.36, 0.49, 9.4, 10.1, 10.6], "optB88-vdW": [-0.18, 0.66, 7.6, 8.6, 9.3], "RPBE": [-0.19, 0.64, 7.9, 8.8, 9.5], "bonds_at_the_saddle": "C–H 1.49 Å", "log10_prefactor": 14.4}, {"step": "cyclo[CCCH2CHCHCCHCH]* → cyclo[CCCHCHCCHCHCH]* + H*", "rev-vdW-DF2": [-0.32, 0.69, 7.0, 8.1, 8.8], "r²SCAN+rVV10": [-0.42, 0.64, 7.4, 8.4, 9.2], "optB88-vdW": [-0.28, 0.76, 6.1, 7.4, 8.3], "RPBE": [-0.28, 0.75, 6.2, 7.5, 8.3], "bonds_at_the_saddle": "C–H 1.48 Å", "log10_prefactor": 14.1}, {"step": "cyclo[CCCHCHCCHCHCH]* → CCHCHCHCCHCHC*", "rev-vdW-DF2": [-0.56, 0.98, 3.1, 4.8, 6.1], "r²SCAN+rVV10": [-0.74, 0.96, 3.2, 4.9, 6.2], "optB88-vdW": [-0.52, 1.02, 2.5, 4.4, 5.7], "RPBE": [-0.53, 1.0, 2.8, 4.6, 5.9], "bonds_at_the_saddle": "C–C 1.95 Å", "log10_prefactor": 13.4}, {"step": "cyclo[C(CHCH3)CHCHCHCH]* → cyclo[C(CHCH2)CHCHCHCH]* + H*", "rev-vdW-DF2": [-0.15, 0.6, 7.4, 8.3, 9.0], "r²SCAN+rVV10": [-0.24, 0.57, 7.7, 8.6, 9.2], "optB88-vdW": [-0.04, 0.71, 6.2, 7.4, 8.2], "RPBE": [0.04, 0.75, 5.9, 7.1, 7.9], "bonds_at_the_saddle": "C–H 1.34 Å", "log10_prefactor": 13.6}, {"step": "cyclo[C(CHCH2)CHCHCHCH]* → cyclo[C(CHCH)CHCHCHCH]* + H*", "rev-vdW-DF2": [0.0, 0.54, 8.7, 9.5, 10.0], "r²SCAN+rVV10": [-0.07, 0.51, 9.0, 9.7, 10.2], "optB88-vdW": [0.11, 0.64, 7.6, 8.5, 9.2], "RPBE": [0.12, 0.66, 7.4, 8.4, 9.1], "bonds_at_the_saddle": "C–H 1.61 Å", "log10_prefactor": 14.2}, {"step": "cyclo[C(CHCH)CHCHCHCH]* → cyclo[C(CHC)CHCHCHCH]* + H*", "rev-vdW-DF2": [0.0, 0.55, 8.5, 9.3, 9.9], "r²SCAN+rVV10": [-0.05, 0.56, 8.4, 9.3, 9.9], "optB88-vdW": [0.05, 0.62, 7.8, 8.8, 9.4], "RPBE": [0.02, 0.59, 8.0, 9.0, 9.6], "bonds_at_the_saddle": "C–H 1.59 Å", "log10_prefactor": 14.2}, {"step": "CCHCHCHCCHCHC* → CHCHCHC* + CCHCHC*", "rev-vdW-DF2": [0.26, 1.37, -0.4, 2.1, 3.9], "r²SCAN+rVV10": [0.2, 1.45, -1.3, 1.3, 3.2], "optB88-vdW": [0.35, 1.34, -0.1, 2.3, 4.1], "RPBE": [0.24, 1.23, 1.1, 3.3, 4.9], "bonds_at_the_saddle": "C–C 1.98 Å", "log10_prefactor": 14.1}, {"step": "cyclo[C(CHC)CHCHCHCH]* → CHCHCHC(CH)CHC*", "rev-vdW-DF2": [0.55, 1.17, 0.9, 3.0, 4.5], "r²SCAN+rVV10": [0.51, 1.19, 0.7, 2.8, 4.3], "optB88-vdW": [0.66, 1.26, -0.1, 2.2, 3.8], "RPBE": [0.67, 1.26, -0.1, 2.2, 3.8], "bonds_at_the_saddle": "C–C 1.99 Å", "log10_prefactor": 13.3}, {"step": "CHCHCHC(CH)CHC* → CCHCHC(CH)CHC* + H*", "rev-vdW-DF2": [-0.14, 0.44, 9.7, 10.4, 10.8], "r²SCAN+rVV10": [-0.21, 0.41, 10.0, 10.6, 11.0], "optB88-vdW": [-0.07, 0.51, 9.0, 9.8, 10.3], "RPBE": [-0.1, 0.49, 9.2, 9.9, 10.5], "bonds_at_the_saddle": "C–H 1.59 Å", "log10_prefactor": 14.2}, {"step": "CCHCHC(CH)CHC* → CCHCHC(C)CHC* + H*", "rev-vdW-DF2": [-0.15, 0.42, 10.3, 10.9, 11.3], "r²SCAN+rVV10": [-0.17, 0.44, 10.0, 10.7, 11.1], "optB88-vdW": [-0.15, 0.42, 10.2, 10.8, 11.3], "RPBE": [-0.29, 0.3, 11.5, 11.9, 12.2], "bonds_at_the_saddle": "C–H 1.59 Å", "log10_prefactor": 14.6}, {"step": "CHCHCHC* → CCHCHC* + H*", "rev-vdW-DF2": [-0.25, 0.33, 10.8, 11.2, 11.5], "r²SCAN+rVV10": [-0.31, 0.3, 11.0, 11.4, 11.7], "optB88-vdW": [-0.21, 0.38, 10.2, 10.7, 11.1], "RPBE": [-0.23, 0.36, 10.4, 10.9, 11.3], "bonds_at_the_saddle": "C–H 1.57 Å", "log10_prefactor": 14.1}, {"step": "2 H* → H2*, with no saddle by assumption", "times": "7", "note": "Many starts of H2* fell apart as they relaxed on the learned potential PET-MAD, so the simulation lets it split and rejoin with no saddle, beside any path that has one. DFT didn't test that.", "reaction_energy_eV": {"rev-vdW-DF2": 0.57, "r²SCAN+rVV10": 0.62, "optB88-vdW": 0.53, "RPBE": 0.53}}, {"step": "H2* → H2(g)", "times": "7", "rev-vdW-DF2": [0.47, 0.47, 9.4, 10.2, 10.7], "r²SCAN+rVV10": [0.65, 0.65, 7.4, 8.6, 9.3], "optB88-vdW": [0.39, 0.39, 10.3, 10.9, 11.3], "RPBE": [0.22, 0.22, 12.0, 12.3, 12.6], "log10_prefactor": 14.3}, {"step": "Rh* → Rh(s)", "reaction_energy_eV": {"rev-vdW-DF2": -1.55, "r²SCAN+rVV10": -1.62, "optB88-vdW": -1.47, "RPBE": -1.36}}]}, {"dose": "(CH3)2NNH2", "sum": "CCHCHC(C)CHC* + 15 (CH3)2NNH2(g) + 2 CCHCHC* → 15 CH3NCH2(g) + 15 HCN(g) + 37/2 H2(g)", "steps": [{"step": "CCHCHC(C)CHC* → CCHCHCCHC* + C*", "rev-vdW-DF2": [0.17, 1.19, 0.7, 2.9, 4.4], "r²SCAN+rVV10": [-0.02, 1.19, 0.7, 2.8, 4.4], "optB88-vdW": [0.27, 1.19, 0.7, 2.9, 4.4], "RPBE": [0.36, 1.22, 0.4, 2.6, 4.1], "bonds_at_the_saddle": "C–C 2.33 Å", "log10_prefactor": 13.3}, {"step": "(CH3)2NNH2(g) → (CH3)2NNH2*", "times": "15", "rev-vdW-DF2": [-1.7, 0.0, 5.0, 5.0, 4.9], "r²SCAN+rVV10": [-1.99, 0.0, 5.0, 5.0, 4.9], "optB88-vdW": [-1.72, 0.0, 5.0, 5.0, 4.9], "RPBE": [-0.36, 0.0, 3.1, 2.7, 2.4]}, {"step": "CCHCHCCHC* → CHCCHCHC* + C*", "rev-vdW-DF2": [0.24, 1.34, -0.4, 2.0, 3.8], "r²SCAN+rVV10": [0.23, 1.43, -1.3, 1.3, 3.1], "optB88-vdW": [0.16, 1.23, 0.8, 3.0, 4.6], "RPBE": [0.08, 1.16, 1.5, 3.6, 5.1], "bonds_at_the_saddle": "C–C 2.15 Å", "log10_prefactor": 13.8}, {"step": "(CH3)2NNH2* → N(CH3)2* + NH2*", "times": "15", "rev-vdW-DF2": [-1.04, 0.38, 10.2, 10.8, 11.2], "r²SCAN+rVV10": [-1.17, 0.48, 9.1, 9.9, 10.4], "optB88-vdW": [-1.04, 0.33, 10.8, 11.3, 11.6], "RPBE": [-0.96, 0.33, 10.8, 11.3, 11.6], "bonds_at_the_saddle": "N–N 2.12 Å", "log10_prefactor": 14.1}, {"step": "CHCCHCHC* → CCHCHC* + CH*", "rev-vdW-DF2": [-0.42, 0.83, 4.2, 5.6, 6.7], "r²SCAN+rVV10": [-0.61, 0.8, 4.5, 5.9, 6.9], "optB88-vdW": [-0.27, 0.89, 3.6, 5.1, 6.3], "RPBE": [-0.22, 0.88, 3.6, 5.2, 6.3], "bonds_at_the_saddle": "C–C 2.35 Å", "log10_prefactor": 13.0}, {"step": "CCHCHC* → CHCHC* + C*", "times": "3", "rev-vdW-DF2": [0.54, 1.53, -2.7, 0.0, 2.0], "r²SCAN+rVV10": [0.39, 1.54, -2.8, 0.0, 1.9], "optB88-vdW": [0.56, 1.56, -3.1, -0.3, 1.7], "RPBE": [0.59, 1.58, -3.3, -0.4, 1.6], "bonds_at_the_saddle": "C–C 2.08 Å", "log10_prefactor": 13.5}, {"step": "N(CH3)2* → CH3NCH2* + H*", "times": "15", "rev-vdW-DF2": [-0.31, 0.45, 9.2, 9.8, 10.3], "r²SCAN+rVV10": [-0.35, 0.46, 9.1, 9.8, 10.3], "optB88-vdW": [-0.24, 0.54, 8.2, 9.1, 9.7], "RPBE": [-0.22, 0.53, 8.4, 9.2, 9.8], "bonds_at_the_saddle": "C–H 1.47 Å", "log10_prefactor": 13.8}, {"step": "CH3NCH2* → CH3NCH2(g)", "times": "15", "rev-vdW-DF2": [1.77, 1.77, -0.2, 2.9, 5.1], "r²SCAN+rVV10": [2.03, 2.03, -3.0, 0.6, 3.2], "optB88-vdW": [1.73, 1.73, 0.3, 3.3, 5.5], "RPBE": [0.65, 0.65, 11.7, 12.7, 13.1], "log10_prefactor": 18.5}, {"step": "CHCHC* → CCHC* + H*", "times": "3", "rev-vdW-DF2": [0.23, 0.75, 6.4, 7.6, 8.4], "r²SCAN+rVV10": [0.19, 0.75, 6.4, 7.6, 8.4], "optB88-vdW": [0.32, 0.84, 5.5, 6.8, 7.8], "RPBE": [0.29, 0.81, 5.8, 7.1, 8.0], "bonds_at_the_saddle": "C–H 1.63 Å", "log10_prefactor": 14.2}, {"step": "CCHC* → CHC* + C*", "times": "3", "rev-vdW-DF2": [-0.02, 1.13, 2.1, 4.2, 5.6], "r²SCAN+rVV10": [-0.18, 1.13, 2.2, 4.2, 5.6], "optB88-vdW": [0.04, 1.13, 2.2, 4.2, 5.6], "RPBE": [0.07, 1.18, 1.6, 3.7, 5.2], "bonds_at_the_saddle": "C–C 2.15 Å", "log10_prefactor": 14.1}, {"step": "CHC* → CH* + C*", "times": "3", "rev-vdW-DF2": [-0.45, 0.87, 3.6, 5.2, 6.3], "r²SCAN+rVV10": [-0.57, 0.85, 3.9, 5.4, 6.5], "optB88-vdW": [-0.45, 0.86, 3.7, 5.2, 6.3], "RPBE": [-0.42, 0.87, 3.6, 5.1, 6.3], "bonds_at_the_saddle": "C–C 2.29 Å", "log10_prefactor": 12.8}, {"step": "NH2* → NH* + H*", "times": "15", "rev-vdW-DF2": [-0.28, 0.91, 5.2, 6.6, 7.6], "r²SCAN+rVV10": [-0.34, 0.91, 5.1, 6.5, 7.6], "optB88-vdW": [-0.22, 0.98, 4.4, 6.0, 7.1], "RPBE": [-0.19, 1.01, 4.0, 5.7, 6.8], "bonds_at_the_saddle": "N–H 1.41 Å", "log10_prefactor": 14.6}, {"step": "NH* → H* + N*", "times": "15", "rev-vdW-DF2": [0.08, 1.17, 2.4, 4.3, 5.7], "r²SCAN+rVV10": [-0.01, 1.18, 2.2, 4.2, 5.6], "optB88-vdW": [0.15, 1.23, 1.8, 3.8, 5.3], "RPBE": [0.13, 1.2, 2.0, 4.0, 5.4], "bonds_at_the_saddle": "N–H 1.46 Å", "log10_prefactor": 14.6}, {"step": "CH* + N* → HCN*", "times": "4", "rev-vdW-DF2": [0.73, 1.59, -3.6, -0.6, 1.5], "r²SCAN+rVV10": [0.85, 1.72, -5.0, -1.8, 0.5], "optB88-vdW": [0.66, 1.6, -3.7, -0.7, 1.4], "RPBE": [0.63, 1.56, -3.2, -0.3, 1.7], "bonds_at_the_saddle": "C–N 1.80 Å", "log10_prefactor": 13.4}, {"step": "C* + N* → CN*", "times": "11", "rev-vdW-DF2": [0.47, 1.88, -6.2, -2.8, -0.4], "r²SCAN+rVV10": [0.58, 2.05, -8.1, -4.3, -1.6], "optB88-vdW": [0.36, 1.87, -6.2, -2.8, -0.3], "RPBE": [0.3, 1.81, -5.5, -2.2, 0.2], "bonds_at_the_saddle": "C–N 1.84 Å", "log10_prefactor": 13.7}, {"step": "CN* + H* → HCN*", "times": "11", "rev-vdW-DF2": [-0.02, 0.82, 4.6, 6.1, 7.2], "r²SCAN+rVV10": [0.11, 0.87, 4.0, 5.6, 6.8], "optB88-vdW": [-0.05, 0.84, 4.4, 5.9, 7.0], "RPBE": [-0.04, 0.81, 4.6, 6.1, 7.2], "bonds_at_the_saddle": "C–H 1.44 Å", "log10_prefactor": 13.3}, {"step": "HCN* → HCN(g)", "times": "15", "rev-vdW-DF2": [1.53, 1.53, 0.9, 3.6, 5.5], "r²SCAN+rVV10": [1.79, 1.79, -1.9, 1.4, 3.6], "optB88-vdW": [1.42, 1.42, 2.1, 4.7, 6.4], "RPBE": [0.79, 0.79, 8.8, 10.2, 11.1], "log10_prefactor": 17.1}, {"step": "2 H* → H2*", "times": "37/2", "rev-vdW-DF2": [0.57, 0.59, 7.6, 8.9, 9.8], "r²SCAN+rVV10": [0.62, 0.63, 7.1, 8.5, 9.4], "optB88-vdW": [0.53, 0.57, 8.1, 9.3, 10.1], "RPBE": [0.53, 0.55, 8.1, 9.3, 10.1], "bonds_at_the_saddle": "H–H 1.17 Å", "log10_prefactor": 14.1}, {"step": "H2* → H2(g)", "times": "37/2", "values": "as above"}]}]}, "competing_reactions": {"fastest_steps_of_each_reactant_and_ligand": {"Rh(EtCp)(cod)*": [{"step": "Rh(EtCp)(cod)* → Rh(cyclo[C(CHCH3)CHCHCHCH])(cod)* + H*", "values": "as above"}, {"step": "Rh(EtCp)(cod)* → Rh(cyclo[CH2CH2CHCHCH2CHCHCH])(EtCp)* + H*", "rev-vdW-DF2": [-1.77, 0.65, 7.1, 8.1, 8.8], "r²SCAN+rVV10": [-2.12, 0.65, 7.1, 8.1, 8.8], "optB88-vdW": [-1.59, 0.65, 7.0, 8.0, 8.7], "RPBE": [-0.25, 0.82, 5.3, 6.6, 7.5], "bonds_at_the_saddle": "C–H 1.57 Å", "log10_prefactor": 13.8}, {"step": "Rh(EtCp)(cod)* → Rh(cod)* + (EtCp)*", "note": "Its top isn't a converged saddle, but is held where a learned potential's was.", "rev-vdW-DF2": [-2.12, 0.65, 5.8, 6.9, 7.8], "r²SCAN+rVV10": [-2.32, 0.65, 5.7, 6.9, 7.7], "optB88-vdW": [-2.09, 0.7, 5.2, 6.5, 7.4], "RPBE": [-1.4, 0.75, 4.7, 6.0, 7.0], "log10_prefactor": 12.6}, {"step": "Rh(EtCp)(cod)* → Rh(EtCp)(cod)(g)", "rev-vdW-DF2": [1.56, 1.56, 1.2, 4.0, 6.0], "r²SCAN+rVV10": [1.96, 1.96, -3.0, 0.5, 3.0], "optB88-vdW": [1.63, 1.63, 0.5, 3.5, 5.5], "RPBE": [-0.37, 0.0, 13.0, 13.1, 13.1], "log10_prefactor": 17.8}], "(CH3)2NNH2*": [{"step": "(CH3)2NNH2* → N(CH3)2* + NH2*", "values": "as above"}, {"step": "(CH3)2NNH2* → CH3N(CH2)NH2* + H*", "rev-vdW-DF2": [-0.27, 0.7, 6.5, 7.6, 8.3], "r²SCAN+rVV10": [-0.35, 0.67, 6.8, 7.8, 8.5], "optB88-vdW": [-0.17, 0.81, 5.3, 6.6, 7.5], "RPBE": [-0.1, 0.85, 4.9, 6.2, 7.2], "bonds_at_the_saddle": "C–H 1.45 Å", "log10_prefactor": 13.7}, {"step": "(CH3)2NNH2* → (CH3)2NNH2(g)", "rev-vdW-DF2": [1.7, 1.7, 0.6, 3.6, 5.6], "r²SCAN+rVV10": [1.99, 1.99, -2.4, 1.1, 3.5], "optB88-vdW": [1.72, 1.72, 0.4, 3.4, 5.5], "RPBE": [0.36, 0.36, 13.0, 13.1, 13.1], "log10_prefactor": 18.5}], "(EtCp)*": [{"step": "(EtCp)* → cyclo[C(CHCH3)CHCHCHCH]* + H*", "rev-vdW-DF2": [-0.46, 0.34, 10.3, 10.8, 11.2], "r²SCAN+rVV10": [-0.56, 0.31, 10.7, 11.1, 11.4], "optB88-vdW": [-0.39, 0.43, 9.4, 10.1, 10.5], "RPBE": [-0.27, 0.48, 8.9, 9.7, 10.2], "bonds_at_the_saddle": "C–H 1.42 Å", "log10_prefactor": 13.8}], "cod*": [{"step": "cod* → cyclo[CH2CH2CHCHCH2CHCHCH]* + H*", "rev-vdW-DF2": [-0.63, 0.23, 11.5, 11.7, 11.9], "r²SCAN+rVV10": [-0.7, 0.22, 11.5, 11.7, 11.9], "optB88-vdW": [-0.54, 0.31, 10.6, 11.0, 11.3], "RPBE": [-0.46, 0.35, 10.1, 10.6, 11.0], "bonds_at_the_saddle": "C–H 1.33 Å", "log10_prefactor": 13.7}, {"step": "cod* → cod(g)", "rev-vdW-DF2": [2.06, 2.06, -3.5, 0.4, 3.1], "r²SCAN+rVV10": [2.57, 2.57, -9.0, -4.1, -0.8], "optB88-vdW": [1.95, 1.95, -2.3, 1.3, 3.9], "RPBE": [-0.06, 0.0, 13.0, 13.1, 13.1], "log10_prefactor": 18.5}]}, "the_precursor_alone": {"about": "One dose and purge of the precursor on the clean face at 400 °C, in rev-vdW-DF2's simulation.", "gases_given_off_less_taken_up_per_nm2": {"H2(g)": 8.6, "Rh(EtCp)(cod)(g)": -1.2}, "left_on_each_nm2": {"CCHCHC(C)CHC*": 1.5, "CCHCHCHC*": 0.98, "CCHCHC*": 0.88}, "one_of_its_routes": "Rh(EtCp)(cod)(g) → Rh(s) + CCHCHC(C)CHC* + 2 CCHCHC* + 7 H2(g)", "steps": [{"step": "Rh(EtCp)(cod)(g) → Rh(EtCp)(cod)*", "values": "as above"}, {"step": "Rh(EtCp)(cod)* → Rh(cyclo[C(CHCH3)CHCHCHCH])(cod)* + H*", "values": "as above"}, {"step": "Rh(cyclo[C(CHCH3)CHCHCHCH])(cod)* → Rh(cod)* + cyclo[C(CHCH3)CHCHCHCH]*", "values": "as above"}, {"step": "Rh(cod)* → Rh(cyclo[CH2CH2CHCHCH2CHCHCH])* + H*", "values": "as above"}, {"step": "Rh(cyclo[CH2CH2CHCHCH2CHCHCH])* → Rh* + cyclo[CH2CH2CHCHCH2CHCHCH]*", "values": "as above"}, {"step": "cyclo[CH2CH2CHCHCH2CHCHCH]* → cyclo[CH2CHCHCHCH2CHCHCH]* + H*", "values": "as above"}, {"step": "cyclo[CH2CHCHCHCH2CHCHCH]* → cyclo[CCHCH2CHCHCHCH2CH]* + H*", "values": "as above"}, {"step": "cyclo[CCHCH2CHCHCHCH2CH]* → cyclo[CCCH2CHCHCHCH2CH]* + H*", "values": "as above"}, {"step": "cyclo[CCCH2CHCHCHCH2CH]* → cyclo[CCCH2CHCHCCH2CH]* + H*", "values": "as above"}, {"step": "cyclo[CCCH2CHCHCCH2CH]* → cyclo[CCCH2CHCHCCHCH]* + H*", "values": "as above"}, {"step": "cyclo[CCCH2CHCHCCHCH]* → cyclo[CCCHCHCCHCHCH]* + H*", "values": "as above"}, {"step": "cyclo[CCCHCHCCHCHCH]* → CCHCHCHCCHCHC*", "values": "as above"}, {"step": "cyclo[C(CHCH3)CHCHCHCH]* → cyclo[C(CHCH2)CHCHCHCH]* + H*", "values": "as above"}, {"step": "cyclo[C(CHCH2)CHCHCHCH]* → cyclo[C(CHCH)CHCHCHCH]* + H*", "values": "as above"}, {"step": "cyclo[C(CHCH)CHCHCHCH]* → cyclo[C(CHC)CHCHCHCH]* + H*", "values": "as above"}, {"step": "CCHCHCHCCHCHC* → CHCHCHC* + CCHCHC*", "values": "as above"}, {"step": "cyclo[C(CHC)CHCHCHCH]* → CHCHCHC(CH)CHC*", "values": "as above"}, {"step": "CHCHCHC(CH)CHC* → CCHCHC(CH)CHC* + H*", "values": "as above"}, {"step": "CCHCHC(CH)CHC* → CCHCHC(C)CHC* + H*", "values": "as above"}, {"step": "CHCHCHC* → CCHCHC* + H*", "values": "as above"}, {"step": "2 H* → H2*, with no saddle by assumption", "times": "7", "values": "as above"}, {"step": "H2* → H2(g)", "times": "7", "values": "as above"}, {"step": "Rh* → Rh(s)", "values": "as above"}]}, "by_thermodynamics": {"about": "Each reactant's most favourable overall reaction by itself or with the film, whatever its rate, among the calculated solids and this network's gases, by rev-vdW-DF2's free energy at 300 °C.", "Rh(EtCp)(cod)": {"reaction": "Rh(EtCp)(cod)(g) → Rh(s) + 39/4 C(s) + 21/4 CH4(g)", "electronic energy, and free energy at 200, 300 and 400 °C with each gas at 1 bar, in eV": {"rev-vdW-DF2": [-5.4, -8.44, -9.0, -9.54], "r²SCAN+rVV10": [-5.55, -8.59, -9.15, -9.69], "optB88-vdW": [-5.59, -8.63, -9.19, -9.73], "RPBE": [-4.87, -7.9, -8.46, -9.0]}, "agreement": "The functionals agree on the sign at 300 °C, where they differ by up to 0.73 eV, or 8% of its mean size."}, "(CH3)2NNH2": {"reaction": "(CH3)2NNH2(g) → N2(g) + 2 CH4(g)", "electronic energy, and free energy at 200, 300 and 400 °C with each gas at 1 bar, in eV": {"rev-vdW-DF2": [-1.71, -3.26, -3.54, -3.81], "r²SCAN+rVV10": [-1.76, -3.32, -3.59, -3.87], "optB88-vdW": [-1.83, -3.38, -3.66, -3.94], "RPBE": [-2.3, -3.86, -4.13, -4.41]}, "agreement": "The functionals agree on the sign at 300 °C, where they differ by up to 0.59 eV, or 16% of its mean size."}}, "decomposition_in_the_gas": {"method": "Single points in Gaussian bases in our DFT code, on PBE0-D3(BJ) structures, for the single steps that a search with the learned potential OrbMol-v2 found likeliest. Saddles have transition-state theory's rates, and bonds that break without one a ceiling, from rejoining at every collision. The rates are for 10 Pa of the vapour in 100 Pa of N2, and are forward ones alone, so less is lost where the products rejoin. Surfaces, chains and routes of several steps aren't counted, and can be far faster. Against 5 measured rates of silanes' and aluminium alkyls' eliminations at high pressure, the rates were off by a mean factor of 18.1 in ωB97M-V, 19.8 in PBE0-D3(BJ) and 86.0 in r²SCAN-D4. As free-energy barriers, in ωB97M-V, 8 differences between them of over 0.2 eV (0.68 on average) were 29% off, and 100% had the right sign. So ωB97M-V missed our pass mark (tenfold, with differences under 50% off and 85% right in sign). No transition metal's rate was checked, nor the slowing at low pressure. These rates aren't in the simulation.", "Rh(EtCp)(cod)": {"fastest_at_400_°C": "Rh(EtCp)(cod) → Rh(EtCp) + cod", "doubts": ["A cyclic diene can pass its hydrogens to the metal and on to another ligand, or lose them as H2, in several steps, which the total lacks.", "Some of these results are doubtful; see the notes after them."], "log10 of a ceiling on the calculated channels' forward rate per second at 200, 300 and 400 °C": {"ωB97M-V": [-15.5, -9.0, -4.5], "PBE0-D3(BJ)": [-16.2, -10.0, -5.5], "r²SCAN-D4": [-12.9, -7.2, -3.3], "ωB97M(2)": [-18.1, -11.7, -7.0]}, "notes_on_the_results": {"doubts": ["The fastest channel, Rh(EtCp)(cod) → Rh(EtCp) + cod, needs a change of spin, so its real rate may be lower by many powers of ten.", "ωB97M-V's energy of Rh(EtCp)(cod) → Rh(EtCp) + cod is 54 kJ/mol below CCSD(T)'s 402 (both electronic), so the main value is unsure."]}}, "(CH3)2NNH2": {"fastest_at_400_°C": "(CH3)2NNH2 → N(CH3)2 + NH2", "log10 of a ceiling on the calculated channels' forward rate per second at 200, 300 and 400 °C": {"ωB97M-V": [-9.6, -4.9, -1.7], "PBE0-D3(BJ)": [-8.5, -4.0, -1.1], "r²SCAN-D4": [-6.3, -2.5, 0.1], "ωB97M(2)": [-10.2, -5.3, -2.0], "CCSD(T)": [-9.4, -4.7, -1.6]}}}}, "simulated_growth": {"about": "Simulated every 25 °C. Growth is the metal's atoms a nm² in the last cycle, and counts from 0.15. It's unlimited, as in chemical vapour deposition, if it's over 30 or if a dose of the precursor by itself still deposits over a quarter as much after 200 to 1,900 s of it, on the shared steps, which lack any traps or routes that this cycle's add. That deposit may then still be changing, by tenfold or more. What one reactant deposits otherwise is named at about that share, and etching is a net loss of the metal. Such rates assume an endless supply of gas. Self-limited growth needn't be saturated, since the cycle may clear the residues that stop a reactant by itself. A window is where growth is self-limited, the metal's share of the deposit is within 9 at.% of the film's, the precursor doesn't go on depositing with its residues, and no foreign solid is named. One is named only if it's favoured at the end of every dose (in unlimited growth, of the precursor's), among the elements and the incomplete set of compounds, nearly all binary, that were calculated. The face also has to hold over one atom a nm² of each of its foreign elements, even if only in whole ligands, so a solid may be favoured within a window too. Of several, the one that gains most for each of its atoms is named, though another may be more stable. All four functionals put every checked deposition from a halide, a carbonyl or RuO4 too far uphill, by about half of its enthalpy's mean size, so a lack of growth, or etching, may be false even where they agree.", "doubt": "The precursor's carbon has no sink in the model's main runs, so any that stays shuts the face, and limits the growth by assumption. A lack of deposition by the precursor alone, or a window's upper end, is therefore no sign that it's stable. In the other limit, if its carbon can also become graphite with no barrier, which may be too easy, the precursor alone first goes on depositing at 325 °C in rev-vdW-DF2. Only bare C atoms and chains become graphite, so any other fragments can jam the face, and delay that by over 100 K.", "rev-vdW-DF2": {"outcomes": {"50 to 400 °C": "no growth of Rh, with solid C favoured", "425 to 650 °C": "self-limited growth, with solid C favoured"}, "°C": [100, 150, 200, 250, 300, 350, 400], "Rh in a cycle": [0, 0, 0, 0, 0, 0.024, 0.13], "Rh from the precursor alone, with no sink for its carbon": [0, 0, 0, 0, 0, 0, 0], "Rh from the precursor alone, if its residues can form solids, and its carbon graphite, with no barrier": [0, 0, 0, 0.0077, 0, 1.5, 2.5], "C left in broken ligands by its first dose": [17, 21, 21, 20, 20, 19, 19], "at_400_°C_where_the_cycles_give_no_growth": {"left_on_each_nm2": {"N*": 4.4, "CCHCHC*": 1.1, "CCHCHCHC*": 1.1, "CCHCHC(C)CHC*": 0.94}, "most_limiting_step": "CH* + N* → HCN*, in the dose and purge of (CH3)2NNH2. Its barrier on the bare face is 1.59 eV. Made ten times faster both ways, it raises the growth a few cycles later from 0.13 to 0.2, the most of 60 tried that pile up no residue. Over the last 20 of 200 more cycles the mean growth is 0.2 with that haste, and 0.13 without."}}, "r²SCAN+rVV10": {"outcomes": {"50 to 450 °C": "no growth of Rh, with solid C favoured", "475 to 650 °C": "self-limited growth, with solid C favoured"}, "°C": [100, 150, 200, 250, 300, 350, 400], "Rh in a cycle": [0, 0, 0, 0, 0, 0, 0], "Rh from the precursor alone, with no sink for its carbon": [0, 0, 0, 0, 0, 0, 0], "Rh from the precursor alone, if its residues can form solids, and its carbon graphite, with no barrier": [0, 0, 0, 0, 0, 1.1, 2.0], "C left in broken ligands by its first dose": [17, 22, 22, 21, 20, 20, 19], "at_400_°C_where_the_cycles_give_no_growth": {"left_on_each_nm2": {"N*": 5.7, "CCHCHC*": 1.4, "CCHCHC(C)CHC*": 1.3, "CCHCHCHC*": 0.78}, "most_limiting_step": "CCHCHC* → CHCHC* + C*, in the dose and purge of Rh(EtCp)(cod). Its barrier on the bare face is 1.54 eV. Made ten times faster both ways, it raises the growth a few cycles later from 5.6e-06 to 0.042, the most of 59 tried that pile up no residue. Over the last 20 of 200 more cycles the mean growth is 0.02 with that haste, and 6e-06 without."}}, "optB88-vdW": {"outcomes": {"50 to 425 °C": "no growth of Rh, with solid C favoured", "450 to 650 °C": "self-limited growth, with solid C favoured"}, "°C": [100, 150, 200, 250, 300, 350, 400], "Rh in a cycle": [0, 0, 0, 0, 0, 0.023, 0], "Rh from the precursor alone, with no sink for its carbon": [0.017, 0, 0, 0, 0, 0, 0], "Rh from the precursor alone, if its residues can form solids, and its carbon graphite, with no barrier": [0.017, 0, 0, 0, 0, 1.3, 2.7], "C left in broken ligands by its first dose": [17, 19, 21, 20, 20, 19, 19], "at_400_°C_where_the_cycles_give_no_growth": {"left_on_each_nm2": {"N*": 4.8, "CCHCHCHC*": 2.2, "CCHCHC*": 0.62, "CN*": 0.55}, "most_limiting_step": "CH* + N* → HCN*, in the dose and purge of (CH3)2NNH2. Its barrier on the bare face is 1.60 eV. Made ten times faster both ways, it raises the growth a few cycles later from 0.00056 to 0.35, the most of 84 tried that pile up no residue. Over the last 20 of 200 more cycles the mean growth is 0.35 with that haste, and 0.00056 without."}}, "RPBE": {"outcomes": {"50 to 75 °C": "no growth of Rh, with solid C favoured", "100 to 650 °C": "no growth of Rh"}, "°C": [100, 150, 200, 250, 300, 350, 400], "Rh in a cycle": [0, 0, 0, 0, 0, 0, 0], "Rh from the precursor alone, with no sink for its carbon": [0, 0, 0, 0, 0, 0, 0], "Rh from the precursor alone, if its residues can form solids, and its carbon graphite, with no barrier": [0, 0, 0, 0, 0, 0, 0], "C left in broken ligands by its first dose": [0, 0, 0, 0, 0, 0, 0], "at_400_°C_where_the_cycles_give_no_growth": {"left_on_each_nm2": {"N*": 4.7}, "most_limiting_step": "Rh(EtCp)(cod)* → Rh(cyclo[C(CHCH3)CHCHCHCH])(cod)* + H*, in the dose and purge of Rh(EtCp)(cod). Its barrier on the bare face is 0.69 eV. Made ten times faster both ways, it raises the growth a few cycles later from 1.1e-07 to 8.1e-07, the most of 71 tried that pile up no residue. Over the last 20 of 200 more cycles the mean growth is 9.8e-07 with that haste, and 1.1e-07 without."}}, "rev-vdW-DF2, if every adsorbate crowds every other": {"50 to 375 °C": "no growth of Rh, with solid C favoured", "400 to 475 °C": "self-limited growth, with solid C favoured", "500 to 650 °C": "self-limited growth"}}, "one_simulated_cycle": {"about": "Cycle 10 of rev-vdW-DF2's simulation at 425 °C, on each nm². Only the largest amounts are given.", "doses": [{"dose": "Rh(EtCp)(cod)", "gases_given_off_less_taken_up": {"H2(g)": 0.86, "HCN(g)": 0.35, "Rh(EtCp)(cod)(g)": -0.17, "N2(g)": 0.0063}, "left_after_its_purge": {"N*": 3.8, "CCHCHC(C)CHC*": 1.8, "CCHCHCHC*": 0.99, "CCHCHC*": 0.37}}, {"dose": "(CH3)2NNH2", "gases_given_off_less_taken_up": {"H2(g)": 6100, "HCN(g)": 3400, "(CH3)2NNH2(g)": -2400, "CH3NCH2(g)": 660, "N2(g)": 330, "NH3(g)": 0.36}, "left_after_its_purge": {"N*": 4.0, "CCHCHC(C)CHC*": 1.4, "CCHCHCHC*": 0.91, "C*": 0.48, "CN*": 0.2, "CCHC*": 0.18}}]}, "simulated_window_up_to_400_°C": {"rev-vdW-DF2": "none", "r²SCAN+rVV10": "none", "optB88-vdW": "none", "RPBE": "none", "agreement": "No functional has one.", "rev-vdW-DF2, if every adsorbate crowds every other": "none"}}